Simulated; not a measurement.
{"formula": "Fe3Ni2", "space_group": "Immm", "property": "relaxed structure and formation energy", "method": {"name": "r²SCAN", "program": "dft", "known_error": "On magnetic metals in our tests, it missed measured formation enthalpies by 0.08 eV per atom and volumes by 2% on average. Its competing phases and elements may have used one too. Put on one zero, their energies agreed within 0.13 meV per atom in nine of ten, but about one magnetic run in fifty ended in another state."}, "notes": ["A learned potential took the relaxation's first steps, and DFT finished it. No distortion of lower symmetry was looked for, except any that an order of spins or orbitals brings, so the crystal may be unstable against one.", "The hull is built from a list of measured and predicted phases of these elements, in the same method. Most of those were relaxed by a learned potential and then loosely by DFT, which in a few left the potential's cell as it was.", "In our tests the cohesive energies of 22 transition metals missed by 0.4 eV per atom on average, and a compound carries its elements' errors in proportion.", "The states at the Fermi level are averaged over about 0.1 eV.", "A label such as Fe1 counts that element's sites, in the structure's order.", "The formation energy is relative to ferromagnetic bcc Fe and ferromagnetic fcc Ni.", "r²SCAN puts the magnetic metals Cr, Fe and Co too low in energy beside many of their compounds, so one that has been made can seem unstable, most of all where that element is among its competing phases. In our tests, the formation energies of CoSb, Co₂P, Zr₂Co, HfCo₂, FeGe, FeSi and Cr₃Si lay about 0.1 to 0.2 eV per atom above measured ones, but those of Pt's alloys with Cr or Fe (CrPt₃, FePt, FePt₃ and Fe₃Pt) lay about as far below.", "r²SCAN can give a metal moments that are too large, or that the real one lacks, and can choose the wrong order."], "values": {"formation_energy_eV_per_atom": -0.052, "energy_above_hull_meV_per_atom": 37, "cohesive_energy_eV_per_atom": 4.71, "band_gap_eV": 0.0, "states_at_fermi_level_per_eV_per_atom": 0.64, "unenhanced_sommerfeld_coefficient_mJ_per_K2_per_mol_of_atoms": 1.5, "density_g_per_cm3": 8.29, "volume_Å3_per_atom": 11.42, "magnetic_order": "ferromagnetic", "kind_of_order_is_decided_in_this_method": true, "net_moment_μB_per_formula_unit": 10.11, "dimensions_of_bonding": 3, "is_polar": false, "nearest_neighbours_Å": {"Fe–Ni": 2.48}, "neighbours": {"Fe1": "8 Ni at 2.48 Å and 4 Fe (2 at 2.57 and 2 at 2.63 Å) [cuboctahedron]", "Fe2": "5 Ni (4 at 2.50 and 1 at 2.69 Å) and 7 Fe (4 at 2.51, 2 at 2.57 and 1 at 2.63 Å) [cuboctahedron]", "Ni": "9 Fe (4 at 2.48, 4 at 2.50 and 1 at 2.69 Å) and 3 Ni (2 at 2.57 and 1 at 2.60 Å) [cuboctahedron]"}, "lowest_mixture_of_other_formulas": [{"formula": "FeNi", "space_group": "P4/mmm", "share_of_atoms": 0.743, "formation_energy_eV_per_atom": -0.105, "structure_is_from": "the Materials Project"}, {"formula": "Fe8Ni", "space_group": "I4/mmm", "share_of_atoms": 0.257, "formation_energy_eV_per_atom": -0.044, "structure_is_from": "Alexandria"}], "energy_above_that_mixture_meV_per_atom": 37}, "measured": ["Measured on Fe0.6Ni0.4 (alloy, Fm-3m): saturation moment per atom 1.78 μB (magnetisation).", "Measured on Fe0.6Ni0.4 (alloy, Fm-3m): saturation moment per atom 1.82 μB.", "Measured on Fe0.6Ni0.4 (alloy, Fm-3m): saturation moment per atom 1.673 μB (5 K, SQUID magnetometry)."], "structure": {"cell": {"a": 2.568, "b": 3.358, "c": 13.245}, "sites": [["Fe", "2a", 0, 0, 0], ["Fe", "4i", 0, 0, 0.1987], ["Ni", "4i", 0, 0, 0.4018]], "relaxed_in": "r²SCAN", "before_relaxation": {"source": "a calculated one from the Alexandria database", "space_group": "Immm", "cell": {"a": 2.515, "b": 3.549, "c": 12.811}, "sites": [["Fe", "2a", 0, 0, 0], ["Fe", "4i", 0, 0, 0.1983], ["Ni", "4i", 0, 0, 0.4006]]}}, "notes_on_the_results": {"notes": ["Another structure of this formula, one from the Materials Project in space group P4/mmm, lies 18 meV per atom below the crystal. That structure has a formation energy of −0.070 eV per atom and 11.4 Å³ per atom, and is listed with 10 atoms in its primitive cell. On its own mesh of k-points, that structure's gap is zero in r²SCAN."]}, "run_times": {"relaxation_and_ground_state": ["The learned potential PET-OMat, first guess at the structure, which DFT may not use (5 atoms): 10 s on 4 vCPUs (AMD EPYC).", "r²SCAN single point, 8 runs (5 atoms): from 9 s (160 k-points, spin-polarised) to 27 s (1,620 k-points, spin-polarised) on 4 vCPUs (AMD EPYC), summing to 2.2 min.", "r²SCAN single point, 9 runs (10 atoms, spin-polarised): from 8 s (480 k-points, light settings) to 13 s (780 k-points) on 16 vCPUs (AMD EPYC), summing to 95 s.", "r²SCAN relaxation, 6 runs (spin-polarised): from 8 s (5 atoms, 640 k-points, 2 steps) to 23 s (10 atoms, 320 k-points, 8 steps) on 16 vCPUs (AMD EPYC), summing to 98 s.", "r²SCAN single point (5 atoms, 972 k-points, spin-polarised, light settings): 41 s on 4 vCPUs (AMD EPYC).", "r²SCAN single point with band energies (5 atoms, 1,620 k-points, bands at 591 k-points, spin-polarised): 20 s on 16 vCPUs (AMD EPYC).", "Together these used 69 vCPU-minutes."]}}